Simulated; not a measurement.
{"formula": "K2SrSnCl6", "space_group": "R3", "property": "band gap", "method": {"name": "HSE06, without phonons or spin–orbit coupling, but for the values that name the coupling", "program": "dft"}, "notes": ["The change that spin–orbit coupling makes to the gap is from HSE06 made self-consistent with it.", "Coordinates of k are in the reciprocal axes of the conventional cell."], "structure": {"cell": {"a": 7.648, "c": 18.825}, "sites": [["K", "3a", 0, 0, 0], ["K", "3a", 0, 0, 0.5005], ["Sr", "3a", 0, 0, 0.2193], ["Sn", "3a", 0, 0, 0.7185], ["Cl", "9b", 0.0636, 0.3575, 0.7888], ["Cl", "9b", 0.0702, 0.7105, 0.2916]], "relaxed_in": "r²SCAN+rVV10", "starting_structure": "a calculated one from the Alexandria database"}, "values": {"band_gap_eV": 4.65, "gap_type": "direct", "valence_top_at": "zone-boundary point k = (0, 0, 1.5)", "conduction_bottom_at": "zone-boundary point k = (0, 0, 1.5)", "least_direct_gap_eV": 4.65, "band_gap_with_spin_orbit_eV": 4.56, "least_direct_gap_with_spin_orbit_eV": 4.56}, "ground_state": {"method": "r²SCAN+rVV10", "program": "dft", "energy_above_hull_meV_per_atom": 58, "band_gap_eV": 4.05, "band_gap_with_spin_orbit_eV": 3.96, "magnetic_order": "none"}, "notes_on_the_results": {"on_the_method": {"known_error": "In our tests on ten ionic halides to which it gave 4 to 6 eV, HSE06 was 1.1 to 2.6 eV narrower than the measured band gap."}}, "run_times": {"this_property": ["HSE06 single point with band energies, 2 runs (10 atoms, 16 k-points): 10 s (bands at 1 k-point) and 19 s (bands at 2 k-points) on 16 vCPUs (Intel Xeon).", "HSE06+SOC single point with band energies (10 atoms, 16 k-points, bands at 1 k-point): 95 s on 16 vCPUs (Intel Xeon).", "Together these used 33 vCPU-minutes."]}}